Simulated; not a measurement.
{"formula": "Zr4PdZn3", "space_group": "P4/mmm", "property": "plasma frequency and Fermi velocity", "method": {"name": "r²SCAN", "program": "The DFT code and BoltzTraP2 26.3.1", "known_error": "In our tests on 28 metals, its plasma frequencies missed the measured ones by 13% in the median and were mostly too high, most of all in the magnets Fe and FeSn, at 1.7 and 2.6 times the measured."}, "notes": ["BoltzTraP2 interpolated the bands from 900 irreducible k-points. The sums over the Fermi surface are at 300 K, without spin–orbit coupling. The plasma frequency is Drude's, unscreened. All electrons are taken to have one mean free path λ, which isn't calculated. Correlations that make electrons heavier are left out.", "These are the figures of the magnetic order that is given, and can change much with that order."], "caution": "The crystal's structure or ground state is in some doubt; see the notes after the results.", "structure": {"cell": {"a": 3.326, "c": 13.293}, "sites": [["Zr", "2g", 0, 0, 0.1259], ["Zr", "2g", 0, 0, 0.3755], ["Pd", "1c", 0.5, 0.5, 0], ["Zn", "1d", 0.5, 0.5, 0.5], ["Zn", "2h", 0.5, 0.5, 0.2515]], "relaxed_in": "r²SCAN", "starting_structure": "a calculated one from the Alexandria database"}, "values": {"plasma_frequency_eV": 2.8, "rms_fermi_velocity_1e5_m_per_s": 3.37, "resistivity_times_mean_free_path_1e-16_ohm_m2": 23.1, "lowest_plasma_frequency_eV": 2.02, "highest_plasma_frequency_eV": 3.12, "resistivity_times_mean_free_path_along_best_axis_1e-16_ohm_m2": 19.1, "resistivity_times_mean_free_path_along_worst_axis_1e-16_ohm_m2": 40.0, "spin_polarisation_of_current_percent": 4}, "ground_state": {"method": "r²SCAN", "program": "dft", "energy_above_hull_meV_per_atom": 34, "magnetic_order": "ferromagnetic", "kind_of_order_is_decided_in_this_method": false}, "notes_on_the_results": {"notes": ["The plasma frequency is 3.12 eV in the ab plane and 2.02 along c, with a root mean square of 2.80.", "The resistivity times λ is 19.1 × 10⁻¹⁶ Ω m² in the ab plane and 40.0 along c, with a harmonic mean of 23.1.", "The mean plasma frequency is 2.01 eV for the majority spin and 1.94 eV for the minority spin, which add in squares. In these sums the two spins have 0.26 and 0.23 states per eV and atom, with root-mean-square velocities of 3.33 and 3.41 × 10⁵ m/s. With one relaxation time, the current's spin polarisation is 4%, in favour of the majority spin.", "The remaining notes are on the crystal's structure and ground state.", "The magnetic order is undecided, since the lowest states are too close to rank with confidence. DFT often gives a metal weak moments that the real one lacks, so this one's may not be real."]}, "run_times": {"this_property": ["r²SCAN single point with band energies, 7 runs (8 atoms, 676 k-points, spin-polarised): from 15 s (bands at 63 k-points) to 30 s (bands at 900 k-points) on 16 vCPUs (AMD EPYC), summing to 2.6 min.", "BoltzTraP2, band interpolation and Boltzmann transport, 4 runs (8 atoms): from 3 s (12 bands, 63 irreducible k-points) to 8 s (13 bands, 900 irreducible k-points) on 4 vCPUs (Intel Xeon), summing to 20 s.", "Together these used 44 vCPU-minutes."]}}